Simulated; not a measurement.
{"title": "A matched pair for the selective deposition of HfO₂: HfCp(NMe₂)₃, with no inhibitor, on O-covered Mo and on SiO₂", "precursor": "HfCp(NMe₂)₃ [(cyclopentadienyl)tris(dimethylamido)hafnium]", "series": ["Selective deposition: HfCp(NMe₂)₃ [(cyclopentadienyl)tris(dimethylamido)hafnium], with no inhibitor, on two surfaces. The first is each member in turn, and the second is amorphous SiO₂ with 4.1 OH per nm²", "Selective deposition: each precursor, with no inhibitor, on two surfaces. The first is Mo(110), with half a layer of O in threefold hollows (2×1), and the second is amorphous SiO₂ with 4.1 OH per nm²"], "method": "Plane-wave PAW DFT, on periodic slabs. Learned potentials quenched any glass and proposed the poses and paths, and r²SCAN+rVV10 refined the lowest, so it gives the structures, bond lengths and charges. The other functionals' energies are single points on those structures, with hybrids only where the slab has a gap. A lower pose or path may exist, and only a few sorts of first reaction were searched.", "known_errors": "Such calculations failed our test of whether they predict a measured selectivity. A kinetic rule, which we fixed beforehand, turned their energies into a call of growth on one surface, on the other, or with no selectivity. It was right for 22 of 50 published cases (44%), where always saying “no selectivity” is right for 25. Of the 25 selective cases it got 6 and had 3 backwards, and it called 9 of the other 25 selective. Where all the functionals agreed it was right for 19 of 38. On 24 further cases it got 11, as does that same guess. This tests the slabs, the energies and that rule together, and says nothing of any one energy's accuracy. The simpler comparisons of rates that are given here weren't tested themselves, and neither they nor the methods' agreement should be read as a forecast of whether or where a film grows. Each surface is one small, ideal patch, which is taken to stay as it is. A rate is that of the most reactive site that was found, however scarce, so a face with few such sites can seem as reactive as one with many. Steps, grain boundaries, dirt, later reactions, the precursor's decomposition in the gas and the growth of nuclei are left out, so a ratio of first steps' rates isn't a film's selectivity. This method's transition states missed our check against measurements: r²SCAN+rVV10 put 18 of 19, mostly of small molecules on silicon and metals, lower against the gas than experiments do, and was off by 0.38 eV on average (76% of their mean size, or 3.7 decades in a rate at 250 °C), and rev-vdW-DF2 by 0.30 eV (59%). A second check judged r²SCAN+rVV10's mean errors by pass marks that we fixed beforehand. Its measurements are mostly of small molecules, and its desorptions mostly of weakly bound ones, near 200 K. The 55 free-energy barriers to desorption from metals were 22% off, mostly too high, which passes, but is no better than guessing one value for all (rev-vdW-DF2 was 30% off, mostly too low, and misses). Without Au and Ag r²SCAN+rVV10's error is 32%, which would miss. The 31 on bare oxides and graphite were 18% off, which passes (rev-vdW-DF2 was 29% off, and misses). The 20 prefactors of desorption were 1.5 decades off, mostly too high, which only just passes, but is no better than guessing one value for all. The 16 free-energy barriers to a first reaction on metals were 26% off, mostly too low, which misses (rev-vdW-DF2 was 26% off, mostly too low, and misses). The 14 free-energy barriers to a layer's decomposition on metals were 51% off, mostly too high, which misses, and is no better than guessing one value for all (rev-vdW-DF2 was 50% off, and misses). The worst was four times too high, in a perfect layer that left its fragments no free site, and 3 more layers gave no value. The 10 chances that a precursor reacts at a collision were 4.2 decades off, too high in 8, which misses, and is no better than guessing one value for all (rev-vdW-DF2 was 4.0 decades off, too high in 8, and misses). About half of those references are our estimates from the dose that saturates a face, whereas the calculation is for its best site. The 12 chances that H₂ or CH₄ reacts at a collision with a metal were 1.6 decades off, too high in 12, which passes (rev-vdW-DF2 was 1.0 decades off, too high in 10, and passes). The 43 full layers' densities were 27% off, which misses. On metals the outcome was right for 42 of 43 molecules that react on heating, and 18 of 27 that leave whole, which misses. Another 5 of its slowest cases hadn't ended. No rate was checked for a precursor of Mo, Ru or Hf, on a native oxide, or for any precursor on a layer. The SiO₂ slab isn't in its lowest form. The values here count from the slab as it was prepared, unless they say otherwise.", "definitions": "Energies are electronic ones, in eV, with no zero-point term. A binding energy, a top and a reaction energy count from the surface and the molecule apart, and are negative where they lie lower. A reaction's top is its highest saddle, or what stands in for one, and its products may lie higher still. Its barrier is that top above the whole molecule's bound state, as it's given. No barrier was searched between that state and the gas or a path's start, so the desorption barrier is taken as the binding's size. A reaction's values are those of the site where its path was followed, and its product may lie lower at another. A table of the fastest reaction's rates takes each method's own fastest at each temperature. A star marks what is bound to the surface, and ·H a molecule or ligand that has taken up a hydrogen.", "rates": {"about": "Rates are by transition-state theory, from each named method's energies on r²SCAN+rVV10's structures, with a value for each temperature. The spread is the range of the methods' logarithms. rev-vdW-DF2 and optB88-vdW are close kin, so their agreement shows little. Gases are ideal, with their translation, rigid rotation, symmetry number and spin. Calculated vibrations are r²SCAN+rVV10's harmonic ones, of the whole molecule and of the surface's light atoms that it engages. A small imaginary one counts as real, and any under 50 cm⁻¹ is raised to that. Estimated vibrations come from a rule of ours, which turns a gas's rigid motions into soft vibrations and is fitted to calculated ones, so their prefactors are only typical ones. On 919 calculated states, most of them outside that fit, it misses the free energy's thermal part by 12% on average (about 13-fold in a rate at 280 °C), and by far more with bulky ligands, so it's shifted to match a like calculated state where there is one. Every site is taken to cover 0.2 nm², to match the calculated one, to ignore its neighbours and to trap each molecule that strikes it while it's empty. Desorption follows from that by detailed balance. “At once” marks a constant over kT/h, about 10¹³ s⁻¹, where this theory fails and no spread is given. A reaction's rate is how fast an unreacted site is converted for good, if that were its only reaction. A product can fall back until its by-product leaves, or until a further step uses it up, which is assumed to take a second. Only the time that a site spends unreacted is counted, so a rate can exceed that step's. An H atom that splits off an arriving molecule on a metal is assumed not to return. The rate includes the wait for a molecule, so it can't exceed the collisions, and methods that all reach that limit may still differ on the barrier. Tunnelling, other conformers and a weakly bound molecule's free gliding are left out, so the spread isn't the whole error. These are single steps on an ideal face, and not rates of growth.", "celsius": [150, 250, 350], "pressures_Pa": {"precursor": 10}}, "surfaces": {"O-covered Mo": {"is": "Mo(110), with half a layer of O in threefold hollows (2×1)", "note": "The pattern of O is borrowed from W(110).", "work_function_eV": {"r²SCAN+rVV10": 5.17}}, "SiO₂": {"is": "amorphous SiO₂ with 4.1 OH per nm²", "note": "This is one patch of 1.5 nm² of one glass, whose sites differ from each other and from other patches'. It has strained small rings, and hollows about 5 Å deep.", "slab's_band_edges_from_the_vacuum_eV": {"r²SCAN+rVV10": {"highest_filled": -8.15, "lowest_empty": -1.93}, "HSE06-D3(BJ)": {"highest_filled": -9.09, "lowest_empty": -1.75}}}}, "precursor_on_the_clean_surfaces": {"O-covered Mo": {"cell": "1.12 nm², 72 atoms before the gas, 3×3 k-points and 540 eV", "doubts": ["Some of these results are doubtful; see the notes after them."], "whole_molecule": {"held_by": "2 bonds between its Hf and the face's O, 2 bonds between its N and the face's Mo and 2 bonds between its Hf and the face's Mo", "shortest_distances_Å": {"its Hf to the face's O": 2.19, "its N to the face's Mo": 2.33, "its Hf to the face's Mo": 3.33}, "its_most_stretched_bond": "Hf–N, by 12%", "bader_charge_of_the_bound_molecule_e": 0.27, "binding_energy_eV": {"r²SCAN+rVV10": -1.99, "rev-vdW-DF2": -1.48, "optB88-vdW": -1.75, "spread": "0.51 eV (26%)"}, "vibrations": "calculated", "desorption": {"log10_prefactor_per_second_at_250_C": 23.0, "log10_rate_constant_per_second": {"r²SCAN+rVV10": [1.5, 5.6, 8.4], "rev-vdW-DF2": [7.6, 10.5, 12.5], "optB88-vdW": [4.3, 7.9, 10.3], "spread": [6.1, 4.9, 4.1]}}}, "fastest_reaction_by_r²SCAN+rVV10_at_250_C": {"equation": "HfCp(NMe₂)₃ → Hf(C₅H₅)(NMe₂)₂* + NMe₂*", "doubts": ["Some of these results are doubtful; see the notes after them."], "sort": "scission of its Hf–NMe₂ bond", "lengths_at_its_top_Å": {"Hf–N, parting": 2.78}, "bader_charge_of_the_gas's_atoms_at_its_end_e": 0.3, "barrier_eV": {"rev-vdW-DF2": 0.24, "optB88-vdW": 0.26}, "reaction_energy_eV": {"r²SCAN+rVV10": -2.61, "rev-vdW-DF2": -2.22, "optB88-vdW": -2.47, "spread": "0.39 eV (15%)"}, "vibrations": "calculated", "log10_prefactor_per_second_at_250_C": 14.7, "notes_on_the_results": {"doubts": ["On its path the molecule comes near its periodic image, so the values include that contact.", "Its reaction energy is that of a lower form of the product, to which no way was calculated."]}}, "log10_rate_of_the_fastest_reaction_per_site_per_second": {"r²SCAN+rVV10": [4.1, 4.1, 4.0], "rev-vdW-DF2": [4.1, 3.8], "optB88-vdW": [4.1, 4.1, 3.7]}, "other_reactions": [{"equation": "HfCp(NMe₂)₃ → C₁₁H₂₂HfN₃* + H*, by C–H scission, on the face's metal atoms", "doubts": ["Some of these results are doubtful; see the notes after them."], "r²SCAN+rVV10": {"reaction_energy_eV": -2.85}, "notes_on_the_results": {"doubts": ["Another proposed path, which might be lower, came to nothing in DFT."]}}, {"equation": "HfCp(NMe₂)₃ → Hf(NMe₂)₃* + C₅H₅*", "doubts": ["Some of these results are doubtful; see the notes after them."], "r²SCAN+rVV10": {"reaction_energy_eV": -2.37}, "notes_on_the_results": {"doubts": ["A stretch of its way has no located saddle, and a higher one may lie there.", "Its saddle is very loose, or another motion's.", "On its path the molecule comes near its periodic image, so the values include that contact.", "Its reaction energy is that of a lower form of the product, to which no way was calculated."]}}], "notes_on_the_results": {"doubts": ["The bound molecule comes within 2.7 Å of its periodic image, so its energy includes that contact."]}}, "SiO₂": {"cell": "1.45 nm², 101 atoms before the gas, 1×1 k-points and 540 eV", "doubts": ["Some of these results are doubtful; see the notes after them."], "whole_molecule": {"held_by": "1 hydrogen bond between its N and the face's H", "shortest_distances_Å": {"its N to the face's H": 1.6}, "its_most_stretched_bond": "Hf–N, by 5%", "bader_charge_of_the_bound_molecule_e": 0.15, "binding_energy_eV": {"r²SCAN+rVV10": -1.3, "rev-vdW-DF2": -1.15, "optB88-vdW": -1.51, "HSE06-D3(BJ)": -1.37, "ωB97M-V": -1.32, "spread": "0.36 eV (28%)"}, "vibrations": "calculated", "desorption": {"log10_prefactor_per_second_at_250_C": 20.6, "log10_rate_constant_per_second": {"r²SCAN+rVV10": [6.2, 9.0, 10.9], "rev-vdW-DF2": [8.0, 10.4, 12.0], "optB88-vdW": [3.7, 6.9, 9.1], "HSE06-D3(BJ)": [5.4, 8.3, 10.3], "ωB97M-V": [6.0, 8.8, 10.7], "spread": [4.3, 3.5, 2.9]}}}, "fastest_reaction_by_r²SCAN+rVV10_at_250_C": {"equation": "O–H* + HfCp(NMe₂)₃ → O–Hf(C₅H₅)(NMe₂)₂* + HNMe₂", "sort": "exchange of its NMe₂ with the face's O–H", "lengths_at_its_top_Å": {"O–H, parting": 1.85, "H–N, forming": 1.02, "Hf–O, forming": 2.92}, "barrier_eV": "Its top lies below the bound state that is given.", "reaction_energy_with_the_by_product_in_the_gas_eV": {"r²SCAN+rVV10": -1.74, "optB88-vdW": -1.95, "HSE06-D3(BJ)": -1.9, "ωB97M-V": -1.85}, "desorption_barrier_of_the_by_product_eV": {"r²SCAN+rVV10": 0.58, "rev-vdW-DF2": 0.46, "optB88-vdW": 0.57, "HSE06-D3(BJ)": 0.44, "ωB97M-V": 0.62, "spread": "0.18 eV (31%)"}, "vibrations": "calculated"}, "log10_rate_of_the_fastest_reaction_per_site_per_second": {"r²SCAN+rVV10": [4.1, 4.1, 4.0], "rev-vdW-DF2": [4.1, 4.1, 4.0], "optB88-vdW": [4.1, 4.1, 4.0], "HSE06-D3(BJ)": [4.1, 4.1, 4.0], "ωB97M-V": [4.1, 4.1, 4.0], "spread": [0.0, 0.0, 0.0]}, "other_reactions": [{"equation": "O–H* + HfCp(NMe₂)₃ → O–Hf(NMe₂)₃* + CpH", "doubts": ["Some of these results are doubtful; see the notes after them."], "r²SCAN+rVV10": {"reaction_energy_with_the_by_product_in_the_gas_eV": -0.67}, "notes_on_the_results": {"doubts": ["Another proposed path, which might be lower, came to nothing in DFT."]}}], "notes_on_the_results": {"doubts": ["One of its paths starts from a minimum at about -1.8 eV in r²SCAN+rVV10, which lies below the bound molecule but wasn't counted as whole. A molecule that settles there is held more firmly, and may face higher barriers, than is given."]}}}, "comparison": {"about": "These are calculated steps on ideal slabs, and no forecast of whether or where a film grows, even where the methods agree. A rule that we built on such steps called 22 of 50 published cases of selective deposition rightly (44%), where always saying “no selectivity” gets 25. What follows comes from the same states as the rates above. The precursor's uptake is how often an empty site gains it for at least a second. Where the bound molecule stays that long, every collision is assumed to count, less any that a calculated saddle before that state turns back. Otherwise it's the collisions times the chance of its likeliest reaction that leaves its central atom there. It has a range where a product can fall back or carry that atom off, or where the whole molecule, if it ignored its neighbours, would fill most sites but leaves within a second, as the further step that uses that state up takes a second or no time. Where r²SCAN+rVV10 has a by-product leave within that second, its calculated exit is the further step, and gives no range.", "log10_of_the_precursor's_uptake_on_O-covered Mo_over_that_on_SiO₂": {"r²SCAN+rVV10": [0.0, 0.0, 0.0], "rev-vdW-DF2": [0.0, -0.3, "-1.8 to 0.0"], "optB88-vdW": [0.0, 0.0, -0.3], "spread": [0.0, 0.3]}, "at_250_C": "By r²SCAN+rVV10, on O-covered Mo the precursor is taken up by reacting (HfCp(NMe₂)₃ → Hf(C₅H₅)(NMe₂)₂* + NMe₂*), at about 10^4 s⁻¹. On O-covered Mo part of that reaction's way has no calculated top, so the rate may be too high. On SiO₂ the precursor is taken up by reacting (O–H* + HfCp(NMe₂)₃ → O–Hf(C₅H₅)(NMe₂)₂* + HNMe₂), at about 10^4 s⁻¹. Its calculated uptake is within tenfold on the two by all 3 methods. It's over 1 s⁻¹ on both by all 3 methods."}, "run_times": {"about": "Measured hours of all the calculations that this pair draws on, most of which other records share. A card is a GPU.", "programs": ["dft", "dft", "PET-MAD-S 1.6.0", "dft-python", "simple-dftd3 1.7"], "r²SCAN+rVV10": {"core_hours": 1462.13, "card_hours": 0.39}, "rev-vdW-DF2": {"core_hours": 72.59}, "optB88-vdW": {"core_hours": 80.96}, "HSE06-D3(BJ)": {"core_hours": 2.48, "card_hours": 0.08}, "ωB97M-V": {"core_hours": 16.42, "card_hours": 0.17}, "searches, and other runs": {"core_hours": 220.34, "card_hours": 0.08}}}